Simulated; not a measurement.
{"material": "amorphous SiO₂/largely crystalline HfO₂ with an oxide layer of 50% Dy and 50% V", "family": "dipole layers between amorphous silica and largely crystalline hafnia", "design": {"dopant": "Dy", "codopant": "V", "share": 50}, "added_cations_1e14_per_cm2": {"Dy": 3.63, "V": 3.63}, "method": "Learned potentials made this structure. NEP89 quenched the two films, and PET-MAD relaxed them, and then, with every mass set to 25 u, melted the middle of the stack at 5000 K, held it at 3200 K for 4.5 ps, cooled it to 1400 K in 9 ps and then to 100 K, and relaxed it. r²SCAN in our DFT code at 500 eV (PAW, Γ point, dipole correction) then relaxed it for up to 12 steps, towards 0.12 eV/Å. Atoms tagged 0 stayed where the potentials put them, and those tagged 2 moved as one body. The undoped stacks' and crystalline oxides' values were calculated beforehand in our DFT code, with the same PAW files. A threshold shift is the vacuum step of a blank, which is the same stack with a layer of HfO₂, less this stack's. The learned potential is poor for open 4f shells, so it melted Y in place of Dy, and only the DFT relaxation tells the two apart. There Dy is trivalent, with its 4f electrons held in the core, so their levels are left out of the gap.", "check_against_measurements": "This method missed its check: for six elements, differences between mean shifts were 0.32 V off, where 0.25 was allowed and predicting no change gives 0.44. That supports a large change's direction, and not its size. The other quantities are unchecked. Measured with Dy alone, in other stacks: about −0.25 V from a 1 nm cap, of which an unknown share reached the interface (Van Elshocht et al., Journal of Vacuum Science and Technology B 27, 209, 2009). No measured shift was compared for V.", "limits": "There is no silicon channel, gate metal or fixed charge, and the layer was put at the interface by hand. The potentials have no explicit long-range electrostatics. PET-MAD's energies favour large dipoles more than r²SCAN's do, so it probably exaggerates differences between layers. The slab's free faces can set its gap. The melt's height is fixed by an assumed volume for each oxide, which the added thickness mostly repeats.", "note": "This is one small glass. Its step scatters from glass to glass by 0.6 to 1.2 V, depending on the layer, so only the mean of many is a prediction. A state's shares are as our DFT code divides it among the atoms, and another division would give other shares.", "caution": "Some of these results are doubtful; see the notes after them.", "zero_of_the_shifts": "The blank only adds HfO₂ to HfO₂, which should shift nothing, yet its vacuum step lies 0.26 ± 0.05 V from that of the stack with no layer, for an unknown cause. So the zero of these shifts is unsure by about that much, and those from the blank were mostly more negative than the measured ones.", "threshold_shift_of_all_cells_V": {"mean": -0.297, "standard_error": 0.083, "cells": 126, "mean_from_the_stack_with_no_layer": -0.037}, "r2SCAN": {"vacuum_step_hafnia_less_silica_eV": 0.004, "slab_gap_eV": 2.304, "highest_filled_state_shares": {"Si": 0.0, "O": 0.96, "Hf": 0.04, "V": 0.0, "Dy": 0.0}, "lowest_empty_state_shares": {"Si": 0.01, "O": 0.28, "Hf": 0.01, "V": 0.69, "Dy": 0.01}, "threshold_shift_V": -1.4, "largest_force_left_eV_per_angstrom": 0.692, "dopants": {"Dy": {"effective_coordination_number": 5.43, "oxygen_bond_angstrom": 2.274, "share_of_its_oxygens_on_Si": 0.25, "share_of_its_oxygens_on_Hf": 0.6}, "V": {"effective_coordination_number": 3.83, "oxygen_bond_angstrom": 1.71, "share_of_its_oxygens_on_Si": 0.25, "share_of_its_oxygens_on_Hf": 0.5}}, "Si_O_Si_bridges": 43, "oxygens_on_one_Si": 10, "O_O_bonds": 0}, "structure_from_the_learned_potentials": {"cell_angstrom": [10.5, 10.5, 30.0], "elements": "Si O O Si O O O O O O O O O O Si O O O O Si O Si O Si O O O Si O O Si O Si Si O O O O O Si O O Si Si Si Si Si O O O O O O Si Si O O O Si Si Si Si O O O O O O Si Si O O O O Hf O O Hf Hf O O Hf O O O O O Hf Hf O O Hf Hf O O Hf O O O O O Hf O O O Hf Hf Hf O O Hf O O O Hf O O O O O O O O Hf O Hf Hf Hf Hf O O O O O O O O Hf Hf Hf Hf O O O O O V Dy O O O O O O Dy O V V O O O O Dy V O O Dy O", "tags": "100111110011010010000000101011011001100100010100000110010011110011111001221221222221111112221121211121212221121212221122112211212111221212221111111111111111111111111111", "positions_angstrom": [[5.306, 5.346, 10.136], [6.033, 1.217, 6.535], [3.886, 8.082, 8.851], [3.02, 4.628, 11.867], [1.103, 4.837, 18.53], [0.193, 7.255, 11.884], [10.009, 0.443, 10.095], [6.682, 4.676, 10.67], [4.447, 2.524, 8.261], [1.002, 2.716, 5.498], [2.81, 3.199, 12.592], [0.712, 1.772, 11.885], [8.086, 0.843, 8.22], [1.485, 7.813, 9.944], [3.244, 1.565, 8.791], [6.092, 9.52, 8.067], [1.485, 5.097, 11.766], [9.304, 9.105, 8.269], [6.905, 5.936, 6.263], [1.547, 9.244, 6.102], [5.449, 5.414, 8.514], [9.769, 4.477, 8.73], [0.288, 3.91, 7.63], [2.596, 6.413, 6.225], [6.434, 0.415, 12.351], [10.462, 9.365, 5.822], [7.776, 9.787, 10.314], [6.982, 0.121, 7.237], [3.795, 5.538, 12.934], [3.909, 4.529, 10.509], [2.14, 1.703, 6.113], [9.144, 5.194, 11.78], [4.301, 7.012, 12.426], [4.805, 9.402, 9.038], [7.857, 9.764, 6.169], [8.92, 3.53, 9.733], [2.952, 7.842, 12.097], [8.753, 5.523, 8.04], [1.642, 5.239, 5.627], [2.347, 1.731, 11.917], [5.622, 3.816, 6.362], [9.032, 7.354, 6.206], [8.516, 5.862, 6.476], [0.002, 0.335, 11.636], [4.952, 2.414, 6.711], [7.96, 8.545, 16.42], [9.152, 8.893, 6.634], [4.192, 6.049, 6.205], [2.104, 0.169, 5.561], [2.278, 7.878, 5.52], [9.487, 4.816, 5.615], [2.88, 1.744, 10.379], [1.235, 9.756, 11.632], [5.515, 5.344, 6.878], [2.284, 7.912, 8.602], [5.237, 9.463, 10.591], [2.138, 6.531, 7.78], [2.01, 1.713, 7.749], [8.816, 10.308, 9.239], [1.536, 8.207, 11.491], [0.101, 5.709, 11.245], [8.119, 4.056, 11.071], [3.814, 0.082, 8.629], [1.738, 9.137, 7.705], [0.156, 5.46, 9.676], [7.762, 1.639, 14.57], [5.124, 6.709, 11.038], [2.753, 0.937, 13.241], [6.629, 9.596, 11.435], [0.465, 4.179, 6.04], [3.65, 2.209, 5.763], [7.125, 8.326, 12.255], [7.352, 9.999, 24.436], [2.105, 2.988, 24.453], [7.19, 8.222, 20.289], [2.105, 9.992, 24.441], [4.548, 6.485, 24.502], [1.818, 8.281, 20.181], [5.977, 2.988, 22.962], [9.792, 2.992, 24.499], [7.352, 2.995, 24.429], [0.732, 9.993, 22.969], [9.794, 6.495, 24.493], [0.952, 8.288, 14.349], [8.512, 9.972, 20.054], [0.945, 2.982, 20.844], [2.242, 3.947, 16.246], [2.803, 5.658, 17.336], [7.768, 2.912, 17.721], [2.104, 6.495, 24.452], [4.548, 2.983, 24.497], [0.734, 2.994, 22.978], [2.089, 4.543, 20.387], [2.991, 7.337, 18.74], [10.117, 4.743, 22.684], [2.598, 2.42, 14.695], [2.141, 8.24, 22.49], [0.966, 10.15, 20.743], [6.114, 9.974, 20.897], [1.11, 1.659, 18.57], [7.389, 8.242, 22.484], [9.991, 6.402, 18.128], [10.115, 8.244, 22.678], [1.233, 6.406, 20.834], [2.144, 4.745, 22.496], [8.647, 8.243, 24.066], [3.396, 1.235, 24.075], [7.34, 1.075, 20.396], [3.657, 4.783, 18.963], [7.39, 4.75, 22.48], [2.257, 1.28, 20.209], [4.548, 9.985, 24.5], [1.131, 6.775, 16.692], [9.794, 9.993, 24.492], [8.644, 1.243, 24.063], [7.388, 1.244, 22.478], [9.349, 4.369, 17.49], [6.593, 4.352, 18.597], [10.116, 1.246, 22.679], [4.861, 1.236, 22.678], [6.074, 2.568, 16.5], [6.376, 8.091, 16.204], [4.866, 4.739, 22.687], [3.396, 8.235, 24.075], [6.217, 2.99, 20.921], [4.244, 8.86, 18.108], [8.644, 4.743, 24.067], [0.51, 3.073, 17.242], [5.978, 9.989, 22.967], [3.449, 2.905, 20.668], [5.896, 8.187, 18.837], [8.692, 6.699, 19.631], [2.14, 1.248, 22.49], [4.864, 8.237, 22.684], [0.332, 8.217, 18.888], [7.354, 6.494, 24.446], [8.549, 2.562, 19.591], [0.735, 6.494, 22.975], [5.983, 6.489, 22.972], [3.4, 4.736, 24.08], [4.996, 3.264, 19.355], [6.343, 6.481, 20.921], [9.38, 1.774, 17.066], [6.317, 1.632, 18.728], [3.72, 1.357, 15.78], [8.807, 7.229, 16.827], [4.922, 1.416, 17.03], [9.508, 0.505, 15.207], [3.074, 8.652, 16.308], [9.531, 10.32, 12.807], [0.501, 9.749, 16.525], [4.955, 7.663, 13.735], [5.302, 10.3, 17.095], [8.463, 9.01, 14.942], [8.976, 8.141, 13.149], [3.17, 9.884, 19.495], [5.616, 6.87, 15.202], [6.833, 1.918, 13.192], [7.915, 2.846, 12.079], [4.404, 6.055, 16.188], [3.838, 1.904, 18.344], [8.304, 9.834, 17.29], [10.056, 10.348, 18.575], [1.413, 8.416, 15.93], [6.786, 5.911, 14.697], [5.471, 2.686, 13.567], [7.76, 4.833, 20.36], [0.786, 2.055, 15.326]]}, "structure_after_r2SCAN": {"cell_angstrom": [10.5, 10.5, 30.0], "elements": "Si O O Si O O O O O O O O O O Si O O O O Si O Si O Si O O O Si O O Si O Si Si O O O O O Si O O Si Si Si Si Si O O O O O O Si Si O O O Si Si Si Si O O O O O O Si Si O O O O Hf O O Hf Hf O O Hf O O O O O Hf Hf O O Hf Hf O O Hf O O O O O Hf O O O Hf Hf Hf O O Hf O O O Hf O O O O O O O O Hf O Hf Hf Hf Hf O O O O O O O O Hf Hf Hf Hf O O O O O V Dy O O O O O O Dy O V V O O O O Dy V O O Dy O", "tags": "100111110011010010000000101011011001100100010100000110010011110011111001221221222221111112221121211121212221121212221122112211212111221212221111111111111111111111111111", "positions_angstrom": [[5.359, 5.289, 10.139], [6.033, 1.217, 6.535], [3.886, 8.082, 8.851], [3.069, 4.499, 11.878], [1.868, 4.317, 18.461], [0.379, 7.165, 11.962], [10.04, 0.425, 10.12], [6.746, 4.595, 10.622], [4.447, 2.524, 8.261], [1.002, 2.716, 5.498], [2.952, 3.069, 12.61], [0.83, 1.55, 12.061], [8.086, 0.843, 8.22], [1.497, 7.735, 9.944], [3.244, 1.565, 8.791], [6.092, 9.52, 8.067], [1.511, 4.875, 11.701], [9.304, 9.105, 8.269], [6.905, 5.936, 6.263], [1.547, 9.244, 6.102], [5.449, 5.414, 8.514], [9.769, 4.477, 8.73], [0.288, 3.91, 7.63], [2.596, 6.413, 6.225], [6.534, 0.686, 12.091], [10.462, 9.365, 5.822], [7.836, 9.653, 10.303], [6.982, 0.121, 7.237], [3.782, 5.481, 12.915], [3.978, 4.466, 10.522], [2.14, 1.703, 6.113], [9.18, 5.314, 11.739], [4.395, 6.921, 12.451], [4.805, 9.402, 9.038], [7.857, 9.764, 6.169], [8.989, 3.527, 9.791], [3.156, 7.814, 11.947], [8.753, 5.523, 8.04], [1.642, 5.239, 5.627], [2.468, 1.609, 11.929], [5.622, 3.816, 6.362], [9.032, 7.354, 6.206], [8.516, 5.862, 6.476], [0.101, 0.152, 11.633], [4.952, 2.414, 6.711], [8.688, 8.033, 16.268], [9.152, 8.893, 6.634], [4.192, 6.049, 6.205], [2.104, 0.169, 5.561], [2.278, 7.878, 5.52], [9.487, 4.816, 5.615], [2.84, 1.761, 10.347], [1.426, 9.695, 11.532], [5.515, 5.344, 6.878], [2.284, 7.912, 8.602], [5.261, 9.516, 10.568], [2.138, 6.531, 7.78], [2.01, 1.713, 7.749], [8.838, 10.308, 9.25], [1.68, 8.136, 11.486], [0.218, 5.671, 11.228], [8.186, 4.082, 11.12], [3.814, 0.082, 8.629], [1.738, 9.137, 7.705], [0.176, 5.474, 9.653], [8.138, 1.191, 14.361], [5.276, 6.621, 11.087], [3.217, 0.734, 13.029], [6.638, 9.724, 11.403], [0.465, 4.179, 6.04], [3.65, 2.209, 5.763], [6.937, 8.561, 12.439], [8.085, 9.433, 24.385], [2.837, 2.422, 24.403], [7.962, 7.643, 20.231], [2.838, 9.426, 24.391], [5.281, 5.919, 24.452], [2.515, 7.738, 20.154], [6.71, 2.422, 22.911], [10.525, 2.426, 24.449], [8.085, 2.429, 24.379], [1.465, 9.427, 22.919], [10.526, 5.929, 24.443], [2.136, 7.775, 14.379], [9.216, 9.413, 19.874], [1.664, 2.449, 20.784], [3.05, 3.464, 16.203], [3.569, 5.172, 17.295], [8.506, 2.379, 17.702], [2.837, 5.929, 24.401], [5.281, 2.417, 24.447], [1.467, 2.428, 22.928], [2.828, 3.996, 20.324], [3.773, 6.815, 18.79], [10.85, 4.176, 22.633], [3.406, 2.005, 14.653], [2.874, 7.674, 22.439], [1.642, 9.597, 20.701], [6.857, 9.39, 20.83], [1.811, 1.101, 18.497], [8.122, 7.676, 22.434], [10.73, 5.872, 18.075], [10.848, 7.678, 22.627], [1.942, 5.853, 20.769], [2.876, 4.179, 22.446], [9.38, 7.677, 24.016], [4.129, 0.669, 24.024], [8.054, 0.508, 20.335], [4.41, 4.254, 18.896], [8.123, 4.184, 22.43], [2.905, 0.73, 20.207], [5.28, 9.419, 24.449], [1.883, 6.262, 16.661], [10.526, 9.427, 24.442], [9.376, 0.677, 24.013], [8.12, 0.677, 22.427], [10.094, 3.85, 17.457], [7.34, 3.813, 18.568], [10.849, 0.68, 22.629], [5.594, 0.67, 22.628], [6.802, 2.044, 16.475], [7.069, 7.709, 15.994], [5.599, 4.173, 22.636], [4.129, 7.669, 24.025], [6.947, 2.427, 20.862], [5.012, 8.384, 18.226], [9.377, 4.176, 24.016], [1.263, 2.537, 17.16], [6.711, 9.423, 22.917], [4.166, 2.325, 20.569], [6.721, 7.622, 18.733], [9.488, 6.138, 19.621], [2.873, 0.682, 22.439], [5.597, 7.67, 22.634], [1.086, 7.718, 18.78], [8.087, 5.928, 24.395], [9.297, 1.976, 19.527], [1.468, 5.927, 22.924], [6.716, 5.923, 22.922], [4.132, 4.17, 24.029], [5.732, 2.708, 19.284], [7.094, 5.912, 20.856], [10.09, 1.285, 16.925], [7.031, 1.089, 18.69], [4.448, 0.736, 15.638], [9.44, 6.754, 16.885], [5.62, 0.875, 16.915], [10.109, 0.003, 15.11], [3.867, 8.167, 16.492], [9.679, 9.926, 12.708], [1.164, 9.269, 16.346], [5.074, 7.459, 13.805], [6.021, 9.772, 17.121], [9.287, 8.338, 14.781], [8.764, 7.686, 12.922], [3.906, 9.391, 19.576], [6.119, 6.647, 15.0], [7.057, 1.866, 13.286], [8.032, 3.005, 12.271], [5.154, 5.592, 15.998], [4.555, 1.421, 18.176], [9.017, 9.425, 16.99], [10.773, 9.823, 18.426], [2.231, 7.943, 15.962], [7.296, 5.986, 14.064], [5.664, 2.511, 13.917], [8.52, 4.274, 20.327], [1.553, 1.588, 15.288]]}, "notes_on_the_results": {"known_limit": "Where our DFT code holds a lanthanide's 4f shell in the core, it uses pslibrary's PAW files with an added f projector. That projector was set by agreement with VASP, so a repeat in VASP isn't wholly independent. "}, "run_times": ["melt and quench of 2 cells with the learned potential PET-MAD, 64 runs (168 atoms): 2,543 to 5,725 s each on 4 vCPUs (AMD EPYC, Intel Xeon).", "r²SCAN relaxation in our DFT code, 128 runs (168 atoms): 115 to 1,198 s each on 16 vCPUs (AMD EPYC, Intel Xeon).", "HSE06 single point in our DFT code, 4 runs (168 atoms): 693 to 1,513 s each on 16 vCPUs (AMD EPYC, Intel Xeon)."]}